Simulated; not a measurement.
{"formula": "CaCu3Co4O12", "space_group": "Im-3", "property": "Raman spectrum", "method": {"name": "harmonic modes at Γ, from force constants by displacements in r²SCAN+U", "program": "The DFT code, with our own scripts for the modes and their symmetries", "known_error": "In our tests on 8 metals, half of 23 measured Raman lines were met within 2.1%, but three were 13 to 15% off."}, "notes": ["Only a few kinds of bond are examined in naming a mode's motion, so it may also stretch others.", "The lines' areas aren't calculated.", "The magnetic order has less symmetry than the atoms, and the modes are averaged over its domains, so any splitting that it causes is left out.", "Scattering by magnons is left out.", "The k-points can move a metal's low modes far: in our tests a denser mesh raised one by half in one metal, and made a large imaginary one real in another.", "The remaining notes are on the crystal's structure and ground state.", "r²SCAN binds monovalent Cu in oxides too weakly against divalent Cu and the metal, by about 0.1 eV for each Cu atom in our test against measurement. So it makes Cu₂O unstable against CuO and Cu, though the real one is stable.", "r²SCAN+U can choose the wrong magnetic order, or give one to a crystal that really has none."], "caution": "Some of these results are doubtful; see the notes after them.", "values": {"lines_allowed_by_symmetry": 8, "strongest_line_cm-1": null, "strongest_line_percent_of_area": null, "strongest_line_efficiency_1e-9_per_cm_per_sr": null, "total_efficiency_1e-9_per_cm_per_sr": null, "lines": [{"frequency_cm-1": 206, "symmetry": "Tg", "kinetic_energy_and_motion": "O 100%"}, {"frequency_cm-1": 334, "symmetry": "Eg", "kinetic_energy_and_motion": "O 100%"}, {"frequency_cm-1": 447, "symmetry": "Ag", "kinetic_energy_and_motion": "O 100%"}, {"frequency_cm-1": 550, "symmetry": "Tg", "kinetic_energy_and_motion": "O 100%; stretches Co–O"}, {"frequency_cm-1": 564, "symmetry": "Tg", "kinetic_energy_and_motion": "O 100%; stretches Co–O"}, {"frequency_cm-1": 586, "symmetry": "Ag", "kinetic_energy_and_motion": "O 100%; stretches Cu–O"}, {"frequency_cm-1": 603, "symmetry": "Tg", "kinetic_energy_and_motion": "O 100%; stretches Co–O"}, {"frequency_cm-1": 644, "symmetry": "Eg", "kinetic_energy_and_motion": "O 100%; stretches Cu–O"}], "optical_modes_by_where_symmetry_allows_them": {"Raman": "2Ag + 2Eg + 4Tg", "infrared": "11Tu", "neither Raman nor infrared": "2Au + 2Eu"}}, "structure": {"cell": {"a": 7.089}, "sites": [["Ca", "2a", 0, 0, 0], ["Cu", "6b", 0, 0.5, 0.5], ["Co", "8c", 0.25, 0.25, 0.25], ["O", "24g", 0, 0.1751, 0.3095]], "relaxed_in": "r²SCAN+U (U = 2.3 eV on Co)", "starting_structure": "a calculated one from the Materials Project"}, "ground_state": {"method": "r²SCAN+U", "program": "dft", "energy_above_hull_meV_per_atom": 47, "magnetic_order": "ferromagnetic"}, "notes_on_the_results": {"notes": ["In r²SCAN+U the crystal has no gap, so any laser would be in resonance.", "A separate calculation of its harmonic spectrum, by frozen waves, found no imaginary mode at its own wavevectors.", "The remaining notes are on the crystal's structure and ground state.", "One compound that might be among its lowest competing phases, Cu₅Co₁₉O₃₂ (structure by analogy, space group R3m, with 56 atoms in its primitive cell), went uncalculated, so the energy above the hull may be too low.", "In its magnetic order, a distortion strains the crystal by up to 0.2%, which is averaged out in the structure that is given.", "The ground state's Fermi level lies about 0.2 eV below a gap of about 0.5 eV, with 1 hole between them for every 20 atoms.", "The crystal comes out as a metal with its U, which suits insulators: a U favours moments, and an order of charges or orbitals that would open a gap can be missed."]}, "run_times": {"this_property": ["r²SCAN+U finite-difference Γ-point phonons with their ground state (20 atoms, 500 k-points, spin-polarised): 98 min on 16 vCPUs (AMD EPYC)."]}}